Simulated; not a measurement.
{"formula": "C12H16B2CaO6", "space_group": "P-1", "property": "band gap under pressure", "method": {"name": "r²SCAN+rVV10, from cells of slightly less and more volume with the shape and atoms relaxed, at 0 K", "program": "dft", "known_error": "In our tests of r²SCAN on nine mostly stiff crystals without moments, the gap's dE/d ln V was on average 1.0 eV from the measured one and its dE/dP 7 meV per GPa, though a soft crystal's error per GPa can be many times that."}, "notes": ["Its molecules, chains or layers are only weakly bound to one another, so the modulus, and any slope per GPa, is rough.", "The remaining notes are on the crystal's structure and ground state.", "The gap in r²SCAN+rVV10 is typically 20 to 30% too narrow, by our tests."], "caution": "The crystal's structure or ground state is in some doubt; see the notes after the results.", "values": {"gap_slope_with_pressure_meV_per_GPa": -97.3, "gap_slope_with_log_volume_eV": 1.57, "least_direct_gap_slope_with_log_volume_eV": 1.13, "hydrostatic_bulk_modulus_GPa": 16.2}, "structure": {"cell": {"a": 5.617, "b": 7.913, "c": 15.107, "alpha": 95.67, "beta": 93.29, "gamma": 91.17}, "sites": [["Ca", "2i", 0.0173, 0.2462, 0.4999], ["H", "2i", 0.021, 0.2517, 1.0005], ["H", "2i", 0.0711, 0.4958, 0.3471], ["H", "2i", 0.0818, 0.7624, 0.7409], ["H", "2i", 0.2265, 0.2396, 0.7318], ["H", "2i", 0.2301, 0.0013, 0.6351], ["H", "2i", 0.2123, 0.4882, 0.1183], ["H", "2i", 0.2522, 0.2034, 0.3196], ["H", "2i", 0.2006, 0.8522, 0.8959], ["H", "2i", 0.2953, 0.3418, 0.8891], ["H", "2i", 0.3245, 0.9421, 0.05], ["H", "2i", 0.3404, 0.5841, 0.2732], ["H", "2i", 0.397, 1.0414, 0.2078], ["H", "2i", 0.4699, 0.7444, 0.5869], ["H", "2i", 0.4076, 0.8044, 0.3873], ["H", "2i", 0.4464, 0.2745, 0.0305], ["H", "2i", 0.4891, 0.3773, 0.5366], ["B", "2i", 0.1373, 0.9721, 0.3555], ["B", "2i", 0.2804, 0.5296, 0.6168], ["C", "2i", 0.0095, 0.7935, 0.0694], ["C", "2i", 0.0901, 0.9109, 0.2515], ["C", "2i", 0.1037, 0.198, 0.7789], ["C", "2i", 0.1443, 0.2566, 0.8684], ["C", "2i", 0.2036, 0.9013, 0.0978], ["C", "2i", 0.2429, 0.9582, 0.1877], ["C", "2i", 0.2359, 0.7045, 0.7709], ["C", "2i", 0.3024, 0.756, 0.8597], ["C", "2i", 0.3608, 0.5823, 0.72], ["C", "2i", 0.3676, 0.4327, 0.1489], ["C", "2i", 0.4386, 0.4843, 0.2376], ["C", "2i", 0.4989, 0.3134, 0.0998], ["O", "2i", 0.0107, 0.5152, 0.5994], ["O", "2i", 0.0916, 0.0115, 0.5957], ["O", "2i", 0.2654, 0.143, 0.372], ["O", "2i", 0.2633, 0.8546, 0.4085], ["O", "2i", 0.3499, 0.6614, 0.5593], ["O", "2i", 0.3694, 0.3641, 0.5804]], "relaxed_in": "r²SCAN+rVV10", "starting_structure": "a measured one from the Crystallography Open Database"}, "ground_state": {"method": "r²SCAN+rVV10", "program": "dft", "energy_above_hull_meV_per_atom": 151, "band_gap_eV": 4.4, "magnetic_order": "none"}, "notes_on_the_results": {"notes": ["With 2% less and more volume (steps of 0.02 in ln V), and the shape and atoms relaxed, the pressure changes by +0.35 and −0.30 GPa, which is a bulk modulus of 16.2 GPa. Each 1% of volume changes a by 0.59%, b by 0.09% and c by 0.38%, and the angles too.", "The r²SCAN+rVV10 gap changes by −32 meV when squeezed and by +31 meV when stretched, so dE/d ln V is 1.57 eV and dE/dP is −97.3 meV per GPa.", "The least direct gap changes by −22 meV when squeezed and by +23 meV when stretched, so its dE/d ln V is 1.13 eV and its dE/dP is −69.7 meV per GPa.", "The remaining notes are on the crystal's structure and ground state.", "The crystal's relaxation moved far from the starting structure.", "Its volume ends 7% smaller than in the measured structure from which it began. The calculation leaves out thermal and zero-point expansion."]}, "run_times": {"this_property": ["r²SCAN+rVV10 relaxation in a fixed cell, 11 runs (74 atoms, 60 k-points): from 32 s (1 step) to 3.4 min (7 steps) on 16 vCPUs (Intel Xeon), summing to 23 min.", "r²SCAN+rVV10 single point with band energies, 3 runs (74 atoms): from 16 s (16 k-points, bands at 53 k-points) to 30 s (16 k-points, bands at 47 k-points) on 16 vCPUs, summing to 62 s.", "Together these used 6.5 vCPU-hours."]}}